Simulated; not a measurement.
{"material": "amorphous La₀.₆Ga₀.₄O₁.₅ on monolayer WS₂", "family": "amorphous insulators on monolayer channels", "design": {"channel": "WS2", "host": "La", "guest": "Ga", "share": 0.4, "nitrogen": 0}, "what": "one cell of amorphous La₀.₆Ga₀.₄O₁.₅", "formula": "Ga16La24O60", "method": "Quenched from the melt with the learned potential PET-MAD, which also gave the vibrations, and relaxed with its cell in r²SCAN (our DFT code). The gap with vibrations is from one snapshot, so its difference from the gap at rest is noisy. A gap is at Γ. It passes over one filled level for every 20 anions, and up to as many empty ones that are spread over fewer than ten atoms. The optical permittivity is from r²SCAN in VASP.", "check_against_measurements": {"summary": "This method failed its check, against 20 barriers for holes by photoemission on MoS₂ and WS₂ of one or more layers. A change of insulator was 1.31 eV off (root mean square), where 0.5 was allowed and predicting no change gives 1.28. The values were 1.0 eV off, and the worst, one each of TiO₂ and ZnO, 2.5 eV. Three changes of channel on silica were 0.95 eV off, against 0.57. Six conduction edges by internal photoemission were from 0.4 eV too low to 1.4 eV too high. These figures are from before hydrogen was tethered to the anions in the melt. The channel's gap, which the barrier for electrons subtracts, is unchecked, as are the density, the permittivity and the bonds.", "properties": {}}, "caveats": ["By our own rule, a cell is partly crystallised if its cations' strongest Bragg peak is over half a perfect crystal's. Glassy ones have 0.15 to 0.4 of it, and some lie between.", "The hybrid's gaps of these glasses can miss those of real films by about 2 eV either way. Silica's is 9.9 eV against a measured 8.9 (Afanas'ev and Stesmans, 2000)."], "quench_ps": 14.1, "partly_crystallised": false, "density_g_cm3": 5.61, "optical_permittivity_zz": 3.801, "gap_ev": {"r2scan": 3.553, "hse06": 4.572, "dielectric_dependent_pbe0": 5.428, "dielectric_dependent_pbe0_with_vibrations": 5.007}, "cations": {"Ga": {"anions_around": 4.188, "median_bond_angstrom": 1.864}, "La": {"anions_around": 6.625, "median_bond_angstrom": 2.477}}, "largest_force_left_ev_angstrom": 0.035, "structure_from_learned_potential": {"lattice_angstrom": [[11.684, 0.0, 0.0], [0.0, 11.684, 0.0], [0.0, 0.0, 11.684]], "sites_fractional": [["Ga", 0.795, 0.0456, 0.0173], ["O", 0.0899, 0.4592, 0.4183], ["O", 0.9669, 0.7049, 0.8295], ["La", 0.7365, 0.866, 0.7241], ["Ga", 0.3372, 0.2331, 0.3483], ["La", 0.6739, 0.6082, 0.5216], ["La", 0.1267, 0.9114, 0.3928], ["La", 0.5734, 0.1185, 0.1879], ["O", 0.6764, 0.2953, 0.692], ["O", 0.0285, 0.6961, 0.4103], ["O", 0.2152, 0.2685, 0.2479], ["La", 0.2734, 0.0603, 0.6218], ["O", 0.3078, 0.3522, 0.4513], ["La", 0.8288, 0.3516, 0.1007], ["O", 0.0601, 0.9929, 0.5796], ["La", 0.6376, 0.8696, 0.3577], ["La", 0.0625, 0.5286, 0.9187], ["O", 0.6928, 0.2914, 0.2413], ["Ga", 0.2468, 0.4896, 0.4063], ["La", 0.5898, 0.8494, 0.0209], ["O", 0.0075, 0.4759, 0.0943], ["O", 0.6486, 0.7984, 0.5629], ["La", 0.4279, 0.7763, 0.601], ["O", 0.5173, 0.0394, 0.9999], ["La", 0.1037, 0.2452, 0.4493], ["Ga", 0.7742, 0.6703, 0.2043], ["O", 0.3413, 0.0343, 0.8278], ["O", 0.0805, 0.596, 0.6427], ["La", 0.9733, 0.8287, 0.9849], ["Ga", 0.3644, 0.0768, 0.9789], ["Ga", 0.237, 0.5791, 0.6536], ["O", 0.2728, 0.7023, 0.7474], ["La", 0.3478, 0.6542, 0.93], ["O", 0.2889, 0.448, 0.7108], ["Ga", 0.6079, 0.5338, 0.0376], ["Ga", 0.484, 0.982, 0.7772], ["O", 0.1591, 0.224, 0.6378], ["Ga", 0.9304, 0.0729, 0.6119], ["O", 0.3977, 0.7756, 0.0727], ["O", 0.6376, 0.4411, 0.908], ["Ga", 0.6218, 0.5687, 0.8071], ["O", 0.43, 0.2401, 0.7125], ["O", 0.2556, 0.4716, 0.9508], ["O", 0.9107, 0.7217, 0.1488], ["O", 0.2846, 0.1111, 0.4288], ["La", 0.4528, 0.3964, 0.5947], ["La", 0.6144, 0.1234, 0.5717], ["O", 0.5216, 0.8336, 0.8067], ["O", 0.5702, 0.6523, 0.9354], ["O", 0.914, 0.2029, 0.5131], ["O", 0.2736, 0.0175, 0.0931], ["O", 0.5571, 0.2815, 0.4696], ["La", 0.0924, 0.8143, 0.6889], ["O", 0.4972, 0.7407, 0.4183], ["O", 0.4615, 0.9815, 0.6151], ["La", 0.4411, 0.6528, 0.2614], ["Ga", 0.5825, 0.3555, 0.3334], ["O", 0.9153, 0.4703, 0.7985], ["O", 0.2698, 0.5349, 0.2579], ["O", 0.7378, 0.1914, 0.996], ["O", 0.7761, 0.9058, 0.9359], ["O", 0.4822, 0.935, 0.2275], ["O", 0.7888, 0.01, 0.5963], ["O", 0.9548, 0.0426, 0.0142], ["O", 0.899, 0.9105, 0.3793], ["O", 0.621, 0.0588, 0.7726], ["La", 0.5847, 0.2343, 0.8632], ["O", 0.6341, 0.7419, 0.1876], ["Ga", 0.3397, 0.8927, 0.1681], ["Ga", 0.0119, 0.5655, 0.5024], ["O", 0.0605, 0.0797, 0.3224], ["Ga", 0.8917, 0.774, 0.4481], ["O", 0.4688, 0.517, 0.1047], ["Ga", 0.0222, 0.0886, 0.8703], ["O", 0.8731, 0.5207, 0.5651], ["O", 0.5285, 0.5698, 0.6791], ["O", 0.3811, 0.2363, 0.979], ["La", 0.0858, 0.6273, 0.2047], ["O", 0.9325, 0.2296, 0.1996], ["O", 0.7388, 0.0055, 0.1608], ["La", 0.8499, 0.1001, 0.3291], ["O", 0.0693, 0.9422, 0.8355], ["O", 0.7794, 0.69, 0.3669], ["O", 0.4548, 0.2788, 0.2545], ["O", 0.9265, 0.1424, 0.7579], ["La", 0.1004, 0.1472, 0.1364], ["O", 0.7402, 0.642, 0.7369], ["O", 0.6496, 0.0645, 0.3762], ["Ga", 0.8954, 0.611, 0.7153], ["O", 0.5601, 0.5051, 0.3756], ["O", 0.1339, 0.69, 0.0196], ["La", 0.862, 0.3258, 0.6802], ["O", 0.1143, 0.2007, 0.9306], ["O", 0.3066, 0.5914, 0.5113], ["O", 0.2471, 0.8657, 0.5583], ["La", 0.3247, 0.3814, 0.114], ["O", 0.2357, 0.813, 0.2552], ["O", 0.8986, 0.7575, 0.607], ["La", 0.2556, 0.2875, 0.811], ["O", 0.7348, 0.5341, 0.1302]]}, "structure_after_r2scan": {"lattice_angstrom": [[11.633, -0.028, -0.113], [-0.028, 11.861, -0.108], [-0.113, -0.108, 11.605]], "sites_fractional": [["Ga", 0.7927, 0.0509, 0.0152], ["O", 0.0904, 0.462, 0.4134], ["O", 0.9648, 0.7059, 0.8305], ["La", 0.7432, 0.8659, 0.7225], ["Ga", 0.3578, 0.2396, 0.3616], ["La", 0.6776, 0.6089, 0.5223], ["La", 0.1301, 0.9114, 0.393], ["La", 0.5665, 0.1078, 0.2], ["O", 0.6661, 0.2962, 0.6731], ["O", 0.0323, 0.695, 0.4127], ["O", 0.2281, 0.2677, 0.2515], ["La", 0.2765, 0.0663, 0.6203], ["O", 0.3109, 0.3637, 0.4537], ["La", 0.8258, 0.3464, 0.1226], ["O", 0.0647, 0.9936, 0.5814], ["La", 0.6414, 0.8608, 0.3586], ["La", 0.0473, 0.529, 0.9276], ["O", 0.7047, 0.27, 0.2683], ["Ga", 0.2485, 0.4957, 0.4064], ["La", 0.5892, 0.8515, 0.0129], ["O", 0.9948, 0.4749, 0.1043], ["O", 0.647, 0.8065, 0.5588], ["La", 0.4295, 0.7746, 0.5967], ["O", 0.5152, 0.042, 0.0056], ["La", 0.1104, 0.2493, 0.4403], ["Ga", 0.7684, 0.6669, 0.1984], ["O", 0.3441, 0.0285, 0.826], ["O", 0.0819, 0.5944, 0.6472], ["La", 0.9721, 0.8302, 0.9862], ["Ga", 0.3638, 0.0841, 0.9747], ["Ga", 0.2408, 0.5801, 0.6563], ["O", 0.275, 0.7063, 0.749], ["La", 0.338, 0.6458, 0.9303], ["O", 0.3063, 0.4587, 0.7172], ["Ga", 0.5987, 0.537, 0.0341], ["Ga", 0.488, 0.9819, 0.776], ["O", 0.1619, 0.2304, 0.6334], ["Ga", 0.9382, 0.0777, 0.6139], ["O", 0.3901, 0.7877, 0.058], ["O", 0.6217, 0.4453, 0.9001], ["Ga", 0.6187, 0.5756, 0.8031], ["O", 0.4253, 0.238, 0.7169], ["O", 0.2394, 0.4666, 0.9519], ["O", 0.9031, 0.7176, 0.1403], ["O", 0.2822, 0.1205, 0.4306], ["La", 0.4633, 0.3913, 0.5993], ["La", 0.6159, 0.1132, 0.5721], ["O", 0.5358, 0.8383, 0.8014], ["O", 0.5695, 0.6562, 0.9336], ["O", 0.9189, 0.2002, 0.51], ["O", 0.2742, 0.026, 0.0903], ["O", 0.5065, 0.2366, 0.4504], ["La", 0.0966, 0.8156, 0.6888], ["O", 0.5035, 0.7183, 0.4128], ["O", 0.4638, 0.9806, 0.6131], ["La", 0.4198, 0.6787, 0.2463], ["Ga", 0.5861, 0.3319, 0.347], ["O", 0.9132, 0.4695, 0.7906], ["O", 0.2681, 0.5403, 0.2575], ["O", 0.7411, 0.1975, 0.9967], ["O", 0.7759, 0.9102, 0.9343], ["O", 0.4768, 0.9263, 0.234], ["O", 0.7961, 0.0126, 0.6028], ["O", 0.9537, 0.0489, 0.0164], ["O", 0.9014, 0.905, 0.3772], ["O", 0.6217, 0.065, 0.7761], ["La", 0.5816, 0.237, 0.8643], ["O", 0.6308, 0.7414, 0.1795], ["Ga", 0.3351, 0.9008, 0.1582], ["Ga", 0.0152, 0.5648, 0.5028], ["O", 0.0646, 0.0708, 0.3147], ["Ga", 0.8951, 0.7715, 0.4455], ["O", 0.456, 0.5327, 0.0976], ["Ga", 0.0222, 0.0895, 0.8724], ["O", 0.8749, 0.5213, 0.5612], ["O", 0.5286, 0.5757, 0.6709], ["O", 0.3839, 0.2406, 0.9749], ["La", 0.077, 0.6246, 0.21], ["O", 0.9446, 0.2368, 0.2158], ["O", 0.736, 0.0109, 0.1573], ["La", 0.8544, 0.0945, 0.3284], ["O", 0.0564, 0.9413, 0.8344], ["O", 0.7814, 0.6868, 0.3621], ["O", 0.4627, 0.2884, 0.2425], ["O", 0.9344, 0.1546, 0.7578], ["La", 0.1064, 0.1506, 0.1381], ["O", 0.7419, 0.6429, 0.7353], ["O", 0.6558, 0.0518, 0.3796], ["Ga", 0.8975, 0.6108, 0.7123], ["O", 0.5845, 0.4613, 0.4289], ["O", 0.1295, 0.6865, 0.0261], ["La", 0.857, 0.327, 0.6691], ["O", 0.127, 0.1918, 0.9316], ["O", 0.299, 0.6028, 0.5119], ["O", 0.2492, 0.8667, 0.559], ["La", 0.325, 0.3828, 0.1174], ["O", 0.2411, 0.8155, 0.2503], ["O", 0.8998, 0.7555, 0.605], ["La", 0.2528, 0.2969, 0.8087], ["O", 0.7226, 0.527, 0.1345]]}, "run_times": ["r²SCAN and HSE06 on the channel in our DFT code, 2 runs (3 to 12 atoms): 22 to 28 s each on 16 vCPUs (AMD EPYC, Intel Xeon).", "melt, quench and vibrations of the glass with PET-MAD, 6 runs (100 atoms): 925 to 2,149 s each on 4 vCPUs (AMD EPYC, Intel Xeon).", "r²SCAN relaxation of the glass in our DFT code, 6 runs (100 atoms): 144 to 600 s each on 16 vCPUs (AMD EPYC).", "levels of the glass in our DFT code, once with HSE06 and twice with dielectric-dependent PBE0, 6 runs (100 atoms): 343 to 1,923 s each on 16 vCPUs (AMD EPYC, Intel Xeon).", "melt and quench of the film with PET-MAD, 16 runs (122 atoms): 1,922 to 2,741 s each on 4 vCPUs (AMD EPYC).", "relaxation of the sheet on the film with PET-MAD and D3, 16 runs (158 atoms): 393 to 560 s each on 4 vCPUs (AMD EPYC).", "r²SCAN+rVV10 relaxation of the stack in our DFT code, 16 runs (158 atoms): 78 to 249 s each on 16 vCPUs (AMD EPYC, Intel Xeon)."]}